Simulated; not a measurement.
{"formula": "CsVH2Cl8", "space_group": "C2/m", "property": "relaxed structure and formation energy", "method": {"name": "r²SCAN+rVV10", "program": "dft"}, "notes": ["A learned potential took the relaxation's first steps, and DFT finished it. No distortion of lower symmetry was looked for, except any that an order of spins or orbitals brings, so the crystal may be unstable against one.", "The hull is built from a list of measured and predicted phases of these elements, in the same method. Most of those were relaxed by a learned potential and then loosely by DFT, which in a few left the potential's cell as it was.", "In our tests the cohesive energies of 22 transition metals missed by 0.4 eV per atom on average, and a compound carries its elements' errors in proportion.", "A label such as Cl1 counts that element's sites, in the structure's order.", "The formation energy is relative to bcc Cs, bcc V, H₂ molecules and Cl₂ molecules.", "Our list of phases has no other structure of this formula, so none was compared."], "caution": "Some of these results are doubtful; see the notes after them.", "values": {"formation_energy_eV_per_atom": -1.249, "energy_above_hull_meV_per_atom": 33, "cohesive_energy_eV_per_atom": 2.99, "band_gap_eV": 0.98, "gap_is_direct": false, "least_direct_gap_eV": 1.03, "density_g_per_cm3": 2.57, "volume_Å3_per_atom": 25.25, "magnetic_order": "none", "dimensions_of_bonding": 3, "is_polar": false, "nearest_neighbours_Å": {"H–Cl": 1.32, "V–Cl": 2.26, "Cs–Cl": 3.41}, "neighbours": {"Cs": "10 Cl (4 at 3.41, 2 at 3.69 and 4 at 3.76 Å)", "V": "6 Cl (4 at 2.26 and 2 at 2.27 Å) [VCl₆ octahedron]", "H": "1 Cl at 1.32 Å, facing 1 Cl at 2.13 Å (Cl–H···Cl 179°)", "Cl1": "1 H at 2.13 Å (bonded to another atom) and 1 V at 2.27 Å", "Cl2": "1 H at 1.32 Å and 3 Cs (1 at 3.69 and 2 at 3.76 Å)", "Cl3": "1 V at 2.26 Å and 1 Cs at 3.41 Å"}, "lowest_mixture_of_other_formulas": [{"formula": "Cs2VCl6", "space_group": "Fm-3m", "share_of_atoms": 0.375, "formation_energy_eV_per_atom": -1.984, "structure_is_from": "the Materials Project"}, {"formula": "HCl", "space_group": "Cmc2_1", "share_of_atoms": 0.333, "formation_energy_eV_per_atom": -0.632, "structure_is_from": "the Materials Project"}, {"formula": "VCl5", "space_group": "P-1", "share_of_atoms": 0.25, "formation_energy_eV_per_atom": -1.276, "structure_is_from": "the Materials Project"}, {"formula": "Cl2", "space_group": "Cmce", "share_of_atoms": 0.042, "formation_energy_eV_per_atom": -0.207, "structure_is_from": "the Materials Project"}], "energy_above_that_mixture_meV_per_atom": 33}, "structure": {"cell": {"a": 10.418, "b": 6.648, "c": 9.083, "beta": 105.57}, "sites": [["Cs", "2a", 0, 0, 0], ["V", "2c", 0, 0, 0.5], ["H", "4i", 0.2884, 0, 0.7642], ["Cl", "4i", 0.2224, 0, 0.521], ["Cl", "4i", 0.3266, 0, 0.9147], ["Cl", "8j", 0.0304, 0.2423, 0.6803]], "relaxed_in": "r²SCAN+rVV10", "before_relaxation": {"source": "a calculated one from the Alexandria database", "space_group": "P-1", "cell": {"a": 6.743, "b": 6.758, "c": 9.513, "alpha": 75.41, "beta": 74.57, "gamma": 61.77}, "sites": [["Cs", "1a", 0, 0, 0], ["V", "1b", 0, 0, 0.5], ["H", "2i", 0.271, 0.277, 0.2218], ["Cl", "2i", 0.2058, 0.2087, 0.4486], ["Cl", "2i", 0.2198, 0.755, 0.6694], ["Cl", "2i", 0.248, 0.7838, 0.3247], ["Cl", "2i", 0.3158, 0.3204, 0.0754]]}}, "notes_on_the_results": {"notes": ["The crystal's relaxation began in space group P-1 with 12 atoms in the primitive cell, and ended within 0.03 Å of the higher symmetry of space group C2/m.", "No moments survive from a start with parallel spins.", "The band gap is indirect, from a point near k = (0.15, 0, 0.07) to the zone-boundary point k = (1, 0, −0.5). The least direct gap lies at Γ. Here k is in the reciprocal axes of the conventional cell.", "At its size, the gap in r²SCAN+rVV10 is typically 20 to 40% too narrow, by our tests, and can be under half the real one."], "on_the_method": {"known_error": "On compounds with a large volume per atom in our tests, it missed measured formation enthalpies by 0.06 eV per atom and volumes by 1.7% on average. Its competing phases and elements may have used any of our builds. Put on one zero, their energies agreed within 0.13 meV per atom in nine of ten, but about one magnetic run in fifty ended in another state."}}, "run_times": {"relaxation_and_ground_state": ["The learned potential PET-OMat, first guess at the structure, which DFT may not use (12 atoms): 6 s on 4 vCPUs (AMD EPYC).", "r²SCAN+rVV10 single point (12 atoms, 32 k-points, spin-polarised): 15 s on 16 vCPUs (Intel Xeon).", "r²SCAN+rVV10 relaxation, 3 runs (12 atoms): from 9 s (75 k-points, 4 steps) to 31 s (32 k-points, 12 steps) on 16 vCPUs (Intel Xeon), summing to 60 s.", "r²SCAN+rVV10 single point with band energies, 2 runs (12 atoms, 90 k-points): 13 s (bands at 230 k-points) and 26 s (bands at 89 k-points) on 16 vCPUs (Intel Xeon).", "Together these used 31 vCPU-minutes."]}}